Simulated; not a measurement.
{"formula": "BaCaAuTe3", "space_group": "Cmcm", "property": "orbital make-up of the electronic states", "method": {"name": "r²SCAN+rVV10, with Löwdin's projections of the states", "program": "our DFT code", "known_error": "In our tests on 61 crystals, our DFT code and VASP agreed within 0.05 eV on a centre and 1 point on a share nine times in ten, but another choice of orbitals often changes a share by 10 to 60% of itself, and typically moves a centre by 0.1 eV, or by 0.3 for an early metal's d and 0.7 for a metal's p."}, "notes": ["Our DFT code projects the states on free atoms' orbitals, made orthogonal by Löwdin's method, and our own script averages over energy, so counts and shares are approximate.", "A shell's centre is the mean energy of the middle 80% of its filled states, over all its element's atoms, and its marks are the means around their 10% and 90% points. Its count includes its share of the bonds, so a formally empty shell has one too.", "Energies are from the Fermi level, and states are counted down to −12 eV, or −17 for Ba 5p, Te 5s and Te 5p. A shell may have gaps between its marks, so its centre is a mean and needn't be a level. Weight in a distant band can pull a mark far out, and the centre too.", "Densities of states are of both spins, and are converged to about 5%, except beside narrow peaks and in dips. Those at the Fermi level are averaged over about 0.1 eV, so beside a steep edge they take in its tail.", "The rest of the states lies in shells that aren't named, such as most elements' outer s, or in no orbital, as between the atoms. Most metals' empty p shells aren't projected on, so their neighbours' counts and shares take in part of that weight.", "The empty d shells of Ba and Ca are projected on for the shares, and not for the counts.", "The d shells of Ba and Ca are wide enough to take in part of the neighbours' states, so their weight at the Fermi level can be too high.", "These states are calculated without spin–orbit coupling, which would split Au 5d, Ba 5p and Te 5p."], "values": {"filled_shells": {"Ba 5p": {"electrons_per_atom": 6.0, "centre_eV": -13.06, "lower_mark_eV": -13.2, "upper_mark_eV": -12.4}, "Au 5d": {"electrons_per_atom": 9.7, "centre_eV": -3.94, "lower_mark_eV": -4.7, "upper_mark_eV": -1.7}, "Te 5s": {"electrons_per_atom": 1.9, "centre_eV": -10.47, "lower_mark_eV": -11.3, "upper_mark_eV": -8.4}, "Te 5p": {"electrons_per_atom": 5.0, "centre_eV": -1.84, "lower_mark_eV": -4.3, "upper_mark_eV": -0.4}}, "states_at_the_fermi_level_per_eV_per_atom": 0.53, "mean_states_per_eV_per_atom_in_ranges_from_the_fermi_level": {"−1.5 to 0 eV": 1.0, "−0.3 to 0 eV": 0.73, "0 to 0.3 eV": 0.41, "0 to 1.5 eV": 0.11}, "shares_at_the_fermi_level_percent": {"Te 5p": 74, "Au 5d": 13, "Ca 3d": 5, "Ba 5d": 4, "Te 5s": 1, "the rest": 3}, "states_at_the_fermi_level_per_eV_per_atom_of_its_element": {"Ba 5d": 0.13, "Ca 3d": 0.14, "Au 5d": 0.43, "Te 5s": 0.006, "Te 5p": 0.78}}, "structure": {"cell": {"a": 4.52, "b": 14.639, "c": 11.653}, "sites": [["Ba", "4c", 0, 0.2449, 0.25], ["Ca", "4a", 0, 0, 0], ["Au", "4c", 0, 0.5337, 0.25], ["Te", "4c", 0, 0.9271, 0.25], ["Te", "8f", 0, 0.3539, 0.5584]], "relaxed_in": "r²SCAN+rVV10", "starting_structure": "a calculated one from the Alexandria database"}, "ground_state": {"method": "r²SCAN+rVV10", "program": "our DFT code", "energy_above_hull_meV_per_atom": 92, "magnetic_order": "none"}, "notes_on_the_results": {"notes": ["Within 1.5 eV of the Fermi level the density of states, per eV and atom and averaged over about 0.1 eV, is highest (1.57) at −1.35 eV. It stays above half of that from −1.73 to −0.18 eV, which reaches beyond those 1.5 eV. Within 1.5 eV of the Fermi level it is lowest (0.000) at +1.40 eV."]}, "run_times": {"this_property": ["Our DFT code, r²SCAN+rVV10 single point with density of states, 2 runs (12 atoms, 192 k-points, 1,350-point k-mesh for the density of states): 84 to 91 s each on 16 vCPUs (Intel Xeon).", "Of these, the runs added for the analysis of the shells (methods run: r²SCAN+rVV10) used 24 vCPU-minutes.", "Of these, the runs added for the analysis of the Fermi level (methods run: r²SCAN+rVV10) used 22 vCPU-minutes.", "A calculation may also rest on runs that weren't added for it."]}}